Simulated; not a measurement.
{"film": "amorphous MgAl₂O₄", "guest": "Ca", "charge": "+2", "method": "Plane-wave PAW DFT in our DFT code, at Γ, in fixed periodic cells with one added atom of the guest. Many starts were proposed by a learned potential, and r²SCAN found every structure here, with a cutoff of 330 eV, coarse grids and a held total spin. Energies are single points at those structures, with a free spin and the program's search for lower electronic states, in r²SCAN, r²SCAN+rVV10 and PBEsol at 570 eV, and in HSE06 and DD-PBE0 at 510 eV. (The cutoffs are smooth, and the program's warnings quote their upper ends, 10% higher.) Another method may prefer another site, spin or path than r²SCAN's. DD-PBE0 is PBE0 with 1/ε∞ of exact exchange, here 0.36. A full shell with a wide gap was tested for a magnetic state only in r²SCAN. There is no spin–orbit coupling, and no thermal or zero-point term. A cell's highest filled and lowest empty Kohn–Sham levels are given where they lie at the guest, shifted for its images, which can put them outside the gap.", "cells": "The film is modelled by 6 periodic cells, with no surface, which were chosen from 8 for a low energy and a wide gap. First the learned potential PET-MAD-S 1.6 quenched them from the melt at a median rate of about 60 K/ps, with springs to keep hot anions from pairing. r²SCAN, in an earlier build of our DFT code, then aged each by keeping whichever of over 100 local disturbances lowered it, and r²SCAN+rVV10 relaxed it to zero stress. This record uses 2 of them.", "check_against_measurements": "This film and charge haven't been checked. In the method's main check, which it missed, singly charged ions' barriers in SiO₂ and As₂Se₃ were about a quarter too low. Six looser comparisons were from 56% too low to 31% too high, and four disputed or doubtful measurements were missed by factors of 2 to 9.", "known_errors": "Cells' barriers scatter by a median 21% of their mean. A missed chain leaves a barrier too high, and a missed site too low. Searched twice as hard from another seed, 11 barriers under 2.8 eV moved by a mean of 7% (37% at worst). Higher ones are usually too high: 11 moved by a mean of 12% (39% at worst), mostly downwards. The RPA, at r²SCAN's structures, differed from 113 full shells' barriers by a mean of 4%, and VASP's r²SCAN from 14 barriers by 1%. In cells four times as large, 9 barriers at charge +1 moved by a mean of 1.4%, and 3 other saddles weren't found again. Real films have rarer and deeper traps, and other defects, than a few small cells do.", "film_alone": {"atoms_in_a_cell": {"Al": 30, "Mg": 15, "O": 60}, "density_g_per_cm3": 3.11, "r²SCAN_permittivity_at_Γ_as_a_median_of_three_cells": {"static": 8.49, "optical": 2.79}, "gap_at_Γ_eV": {"r²SCAN": 4.29, "r²SCAN+rVV10": 4.22, "PBEsol": 3.54, "HSE06": 5.33, "DD-PBE0": 7.17}}, "definitions": "A cell's barrier is the highest top on the lowest chain of hops found that takes the guest from its lowest site to a site at least 10 Å away, and counts from the lowest site. The search, in r²SCAN, pulled the guest from the low sites in many directions, ran elastic bands between some of them, converged the saddles that mattered, and relaxed to both sides of each. The other methods were run only at the first site and r²SCAN's one or two highest tops, so they can miss their own highest. It's that atom's own barrier, with no field and no other defect. The charge is the whole cell's, and the barrier has no correction for its images. The film's strain energy is that of its atoms as they stand, with the guest taken away, over the untouched film. Its lasting change compares the last site with the first, each emptied and relaxed. Two of the film's atoms count as bonded up to 0.33 Å over their covalent radii's sum, unless both are Si, Ge, B or P and they share two or more N, O or C neighbours. A bond is listed as broken or made only if their distance also changes by over 0.5 Å, and a metal's contacts with metals, Si or Ge aren't listed.", "this_charge's_mean_energy_over_the_stablest_at_mid-gap_eV": {"r²SCAN": 0.0, "HSE06": 0.0}, "mean_barrier_eV": {"r²SCAN+rVV10": 3.69, "PBEsol": 3.44, "HSE06": 3.59, "DD-PBE0": 3.58}, "methods_spread_percent_of_r²SCAN's": 7, "methods_agree_on_the_cells'_order": true, "rates": {"about": "log₁₀ of the rate a second of such a move, from each method's mean barrier, with an assumed prefactor of 10¹³ a second, no field, and the film and the charge unchanged. An error of 0.2 eV is 1.5 powers of ten at 400 °C.", "100 °C": {"r²SCAN": -36.7, "r²SCAN+rVV10": -36.8, "PBEsol": -33.5, "HSE06": -35.5, "DD-PBE0": -35.4, "r²SCAN's_slowest_and_fastest_cells": [-39.7, -33.6]}, "400 °C": {"r²SCAN": -14.6, "r²SCAN+rVV10": -14.6, "PBEsol": -12.8, "HSE06": -13.9, "DD-PBE0": -13.8, "r²SCAN's_slowest_and_fastest_cells": [-16.2, -12.8]}}, "by_cell": {"cell 1": {"search": "4 paths that a learned potential proposed, 331 pulls and 19 bands met 130 sites and 32 converged saddles, in 13,481 force calls, of which the last 4,992 gained little or nothing.", "barrier_eV": {"r²SCAN+rVV10": 3.94, "PBEsol": 3.83, "HSE06": 3.78}, "r²SCAN": {"lowest_site": {"film's_bonds_changed": {"broken": {"Mg–O": 8}, "made": {"Al–O": 1, "Mg–O": 7}}, "neighbours_Å": "O 2.20, O 2.25, O 2.28, O 2.39, O 2.66, O 2.69", "guest's_Bader_charge_e": 1.6, "cell's_moment_μB": 0, "film's_strain_energy_eV": 3.76, "atoms_within_3.6_Å_of_the_guest_xyz": "O -1.65 -1.04 -1.01; O -0.59 0.10 2.17; O 0.51 1.57 -1.57; O 1.99 -0.37 1.28; O -0.04 2.52 0.86; O 1.35 -2.12 -0.96; Al -1.11 1.84 2.26; Al 2.49 -1.84 0.36; Al 1.08 -0.22 2.94; O -0.48 -3.16 0.71; Al -1.99 -2.62 -0.31; Al 1.17 3.05 -0.56; Mg 1.12 0.32 -3.17; Mg 3.16 1.09 0.61; Al -0.95 2.14 -2.49; Al -2.88 -0.13 -1.84; O -2.56 1.62 -1.86"}, "highest_top": {"distance_from_the_lowest_site_Å": 2.8, "film's_bonds_changed_since_then": {"broken": {"Al–O": 1, "Mg–O": 9}, "made": {"Al–O": 2, "Mg–O": 10}}, "neighbours_Å": "O 2.13, O 2.19, O 2.20, O 2.28, O 2.37, Mg 2.52, O 2.53", "guest's_Bader_charge_e": 1.5, "cell's_moment_μB": 0, "film's_strain_energy_eV": 5.29, "atoms_within_3.6_Å_of_the_guest_xyz": "O -0.39 2.10 0.04; O 0.77 -0.69 -1.94; O -0.47 -2.15 -0.01; O 1.94 0.23 1.19; O -1.79 -0.12 -1.55; Mg 0.48 -0.33 2.45; O -1.53 0.04 2.02; Al 0.74 -2.35 -1.33; Mg 1.13 2.29 -1.25; Mg -2.35 1.62 -0.67; Al -0.52 0.09 -2.95; Al -2.16 -2.05 -0.72; Al 2.07 2.00 1.64; O -0.43 -2.16 2.62; O 0.00 1.91 -2.91; O 0.88 1.54 3.04; Al -2.09 -1.64 2.37"}, "hops": [{"top_eV": 2.67, "neighbours_at_the_top_Å": "O 2.19, O 2.19, O 2.29, O 2.46, O 2.57, O 2.79", "next_site_eV": 1.54, "neighbours_there_Å": "O 2.22, O 2.27, O 2.34, O 2.35, O 2.59, O 2.62", "guest_moves_Å": 0.2, "film's_largest_move_Å": 4.0}, {"top_eV": 2.15, "neighbours_at_the_top_Å": "O 2.17, O 2.19, O 2.30, O 2.55, O 2.65, O 2.73, O 2.75", "next_site_eV": 0.74, "neighbours_there_Å": "O 2.26, O 2.26, O 2.31, O 2.41, O 2.52, O 2.53, O 2.65", "guest_moves_Å": 1.5, "film's_largest_move_Å": 2.5, "lesser_sites_passed": 1}, {"neighbours_at_the_top_Å": "O 2.13, O 2.19, O 2.20, O 2.28, O 2.37, Mg 2.52, O 2.53", "next_site_eV": 2.61, "neighbours_there_Å": "O 2.16, O 2.26, O 2.26, O 2.29, O 2.50, O 2.55, Mg 2.70, Mg 2.78", "guest_moves_Å": 5.2, "film's_largest_move_Å": 1.2, "lesser_sites_passed": 3}, {"top_eV": 3.71, "top_is": "a site with next to no barrier beside it", "neighbours_at_the_top_Å": "O 2.14, O 2.21, O 2.24, O 2.32, O 2.45, O 2.54", "next_site_eV": 1.37, "neighbours_there_Å": "O 2.28, O 2.28, O 2.29, O 2.41, O 2.45, O 2.47, O 2.48, Al 2.66, O 2.67, Al 2.71", "guest_moves_Å": 4.9, "film's_largest_move_Å": 1.4, "lesser_sites_passed": 3}, {"top_eV": 2.36, "neighbours_at_the_top_Å": "O 2.23, O 2.43, O 2.46, O 2.59, O 2.60, Al 2.68, O 2.69, O 2.79, O 2.81, O 2.87", "next_site_eV": 1.86, "neighbours_there_Å": "O 2.26, O 2.27, O 2.29, O 2.44, O 2.53, O 2.59, O 2.71, O 2.73, Mg 2.75, O 3.01", "guest_moves_Å": 0.3, "film's_largest_move_Å": 1.6, "lesser_sites_passed": 1}, {"top_eV": 3.21, "neighbours_at_the_top_Å": "O 2.13, O 2.17, O 2.21, O 2.31, O 2.33", "next_site_eV": 1.33, "neighbours_there_Å": "O 2.15, O 2.26, O 2.26, O 2.31, O 2.40, O 2.46, O 2.53, Al 2.72, O 2.80", "guest_moves_Å": 3.2, "film's_largest_move_Å": 0.6}], "film's_bonds_changed_at_the_end": {"broken": {"Al–O": 6, "Mg–O": 10}, "made": {"Al–O": 3, "Mg–O": 11}}, "lasting_change_in_the_film_eV": -0.95}}, "cell 2": {"search": "3 paths that a learned potential proposed, 214 pulls and 16 bands met 74 sites and 23 converged saddles, in 7,989 force calls, of which the last 4,652 gained little or nothing.", "barrier_eV": {"r²SCAN": 3.45, "r²SCAN+rVV10": 3.44, "PBEsol": 3.06, "HSE06": 3.41, "DD-PBE0": 3.47}, "r²SCAN": {"lowest_site": {"film's_bonds_changed": "none", "neighbours_Å": "O 2.37, O 2.41, O 2.50, O 2.52, O 2.61, O 2.83, O 2.91, O 2.93", "guest's_Bader_charge_e": 1.64, "cell's_moment_μB": 0, "film's_strain_energy_eV": 2.05, "atoms_within_3.6_Å_of_the_guest_xyz": "O 1.40 1.90 0.22; O -1.20 0.37 -2.06; O -0.01 -2.06 -1.43; O -0.15 0.88 2.36; O 1.37 0.50 -2.17; O 2.47 -1.34 -0.32; O -2.67 1.14 0.15; O 0.65 -2.55 1.28; Al -1.35 -1.39 -2.41; Al 2.32 1.67 -1.34; Mg 1.73 -1.52 -2.21; Mg 1.83 1.46 2.21; Al -2.59 1.32 -1.58; Al 2.28 -1.96 1.43; O -2.32 -1.21 2.08; Al 0.34 -3.32 -0.28; Mg -3.27 -0.77 0.41; O -2.70 -1.74 -1.21; Al -1.33 -0.17 3.19; Al 0.13 0.75 -3.42; O 3.04 -0.23 1.76"}, "highest_top": {"distance_from_the_lowest_site_Å": 6.3, "film's_bonds_changed_since_then": {"broken": {"Mg–O": 2}, "made": {"Mg–O": 3}}, "neighbours_Å": "O 2.14, O 2.14, O 2.31, O 2.43, O 2.46, O 2.69", "guest's_Bader_charge_e": 1.56, "cell's_moment_μB": 0, "film's_strain_energy_eV": 3.66, "atoms_within_3.6_Å_of_the_guest_xyz": "O -0.48 0.69 -1.97; O 0.58 -0.93 1.84; O 2.13 0.84 0.30; O -2.42 0.20 0.04; O 0.91 -1.92 -1.24; O -0.55 1.60 2.09; Al 2.09 -0.01 1.86; Al -2.16 1.00 -1.57; Mg 1.35 1.61 -1.95; Mg -1.20 -0.36 2.58; Al -0.11 -0.80 -3.01; O -1.61 -1.71 -2.16; O -1.53 -2.32 1.59; Al 0.27 -2.69 1.70; Mg -2.56 -2.12 -0.19; O 1.63 -0.15 -3.01; Al 2.44 -1.42 -2.04"}, "hops": [{"top_eV": 3.09, "neighbours_at_the_top_Å": "O 2.09, O 2.18, O 2.32, O 2.41, O 2.64, Al 2.66, O 2.93", "next_site_eV": 2.15, "neighbours_there_Å": "O 2.21, O 2.23, O 2.23, O 2.29, O 2.67, O 2.83, O 3.00", "guest_moves_Å": 4.9, "film's_largest_move_Å": 0.8}, {"top_eV": 3.45, "neighbours_at_the_top_Å": "O 2.14, O 2.14, O 2.31, O 2.43, O 2.46, O 2.69", "next_site_eV": 2.19, "neighbours_there_Å": "O 2.17, O 2.29, O 2.37, O 2.43, O 2.44, O 2.44, Al 2.68, O 2.85, O 2.91", "guest_moves_Å": 3.7, "film's_largest_move_Å": 1.8}, {"top_eV": 3.14, "neighbours_at_the_top_Å": "O 2.18, O 2.23, O 2.31, O 2.35, O 2.50, O 2.76, O 2.93", "next_site_eV": 2.89, "neighbours_there_Å": "O 2.11, O 2.28, O 2.30, O 2.32, O 2.44, O 2.91, O 2.98", "guest_moves_Å": 1.4, "film's_largest_move_Å": 1.4}, {"top_eV": 3.26, "neighbours_at_the_top_Å": "O 2.02, O 2.24, O 2.25, O 2.29, O 2.45, O 2.79", "next_site_eV": 2.56, "neighbours_there_Å": "O 2.13, O 2.16, O 2.28, O 2.36, O 2.44, O 2.56", "guest_moves_Å": 2.3, "film's_largest_move_Å": 1.1, "lesser_sites_passed": 1}], "film's_bonds_changed_at_the_end": {"broken": {"Al–O": 2, "Mg–O": 2}, "made": {"Al–O": 2, "Mg–O": 2}}, "lasting_change_in_the_film_eV": 0.58}}}, "run_times": ["further relaxations at one charge, in r²SCAN at the searches' cutoff, in our DFT code, 2 runs (106 atoms): 62 to 68 s each on one H100.", "a stretch of the search for hops, in r²SCAN at the searches' cutoff, in our DFT code, 4 runs (106 atoms): 295 to 1,057 s each on one H100.", "searches for saddles and their ends with a learned potential, and not DFT, 4 runs (106 atoms): 442 to 600 s each on one shared H100.", "saddles from proposed paths, in r²SCAN at the searches' cutoff, in our DFT code, 2 runs (106 atoms): 47 to 104 s each on one H100.", "single points in r²SCAN, with the search for lower states, in our DFT code, 8 runs (105 to 106 atoms): 48 to 287 s each on 8 vCPUs (AMD EPYC 9755).", "single points in r²SCAN, then r²SCAN+rVV10, then PBEsol, with the search for lower states, in our DFT code, 6 runs (106 atoms): 66 to 99 s each on 8 vCPUs (AMD EPYC 9755).", "single points in HSE06, then DD-PBE0, with the search for lower states, in our DFT code, 6 runs (106 atoms): 16 to 20 s each on one H100.", "relaxations of the film with the guest taken out, in r²SCAN at the searches' cutoff, in our DFT code, 2 runs (105 atoms): 251 to 264 s each on 4 vCPUs (AMD EPYC 9755).", "bands that could complete a lower chain, in r²SCAN at the searches' cutoff, in our DFT code (106 atoms): 19 s on one H100."]}